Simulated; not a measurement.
{"formula": "CrPd5Au6", "space_group": "Immm", "property": "Mössbauer parameters", "of": {"nucleus": "197Au"}, "method": {"name": "r²SCAN", "program": "dft", "known_error": "Those of linear gold(I) were 11 to 38% too small, and those of square-planar gold(III) up to 1.9 mm/s off, most of all where the measured one is near zero. These runs use the DFT code's usual PAW data, as the ground state did."}, "notes": ["The hyperfine field rests on the calculated magnetic order, leaves out its orbital and dipolar parts, which can be as large, and isn't given as a value. It has hardly been tested at this nucleus, and may be several times off.", "Spin–orbit coupling is left out, which can move the gradients at and beside Au. In our tests it moved some heavy elements' by next to nothing, and Bi's in Bi₂Se₃ by over half.", "The gradients are those of the magnetic state, whose order, uneven filling of the orbitals or slight distortion can give a site a gradient or an asymmetry that the structure's symmetry forbids.", "Where the asymmetry is near 1, the signs and Vzz's axis say little.", "The remaining notes are on the crystal's structure and ground state.", "r²SCAN puts the magnetic metals Cr, Fe and Co too low in energy beside many of their compounds, so one that has been made can seem unstable, most of all where that element is among its competing phases.", "r²SCAN can give a metal moments that are too large, or that the real one lacks, and can choose the wrong order."], "structure": {"cell": {"a": 4.038, "b": 7.922, "c": 12.128}, "sites": [["Cr", "2a", 0, 0, 0], ["Pd", "2d", 0.5, 0, 0.5], ["Pd", "4i", 0, 0, 0.3322], ["Pd", "4j", 0.5, 0, 0.162], ["Au", "4h", 0, 0.2486, 0.5], ["Au", "8l", 0, 0.2506, 0.1667]], "relaxed_in": "r²SCAN", "starting_structure": "a calculated one from the Alexandria database"}, "values": {"sites": {"Au1": {"isomer_shift_mm_per_s": null, "quadrupole_splitting_mm_per_s": 0.5, "Vzz_1e21_V_per_m2": 4.23, "asymmetry": 0.86, "Vzz_axis": "along a", "contact_hyperfine_field_T": null}, "Au2": {"isomer_shift_mm_per_s": null, "quadrupole_splitting_mm_per_s": 0.47, "Vzz_1e21_V_per_m2": 4.42, "asymmetry": 0.1, "Vzz_axis": "along its bonds to Cr and Pd", "contact_hyperfine_field_T": null}}}, "ground_state": {"method": "r²SCAN", "program": "dft", "energy_above_hull_meV_per_atom": 11, "magnetic_order": "antiferromagnetic"}, "notes_on_the_results": {"notes": ["The parameters are for atoms at rest. Velocities are for the γ ray of 77.3 keV. The splitting has the sign of eQVzz, for the ground level's tabulated quadrupole moment Q of +547 mb (Stone, IAEA, INDC(NDS)-0833, 2021). A site's number counts its element's sites in the structure's order.", "At Au1 the isomer shift comes out as +0.94 mm/s.", "At Au1 the calculation gives a contact hyperfine field of size 5.4 T.", "At Au2 the isomer shift comes out as +0.64 mm/s.", "At Au2 the calculation gives a contact hyperfine field of size 20.5 T.", "By Löwdin's projections in the DFT code, Au1's d orbitals hold 9.71 electrons, and dxy + dx²−y² − (dxz + dyz)/2 − dz² is +0.01, with z along the axis of Vzz; Au2's d orbitals hold 9.72 electrons, and dxy + dx²−y² − (dxz + dyz)/2 − dz² is +0.01, with z along the axis of Vzz. These counts move charge from anions to cations, so they compare only between sites with like neighbours, and to about 0.03 electron. A positive imbalance makes Vzz more positive, but uneven p orbitals, which aren't counted, often outweigh it.", "The isomer shift is against a source in Pt, from the density at the nucleus by a straight line that is fitted to the measured shifts of 12 sites. It misses those by nearly a fifth of their range, so the shift isn't given as a value."]}, "run_times": {"this_property": ["r²SCAN single point with electric field gradients (24 atoms, 504 k-points, spin-polarised): 9.4 min on 16 vCPUs (Intel Xeon).", "r²SCAN single point with electric field gradients on a coarser k-mesh as a check (24 atoms, 240 k-points, spin-polarised): 2.8 min on 16 vCPUs (Intel Xeon).", "r²SCAN single point (24 atoms, 240 k-points, spin-polarised): 2.1 min on 16 vCPUs (AMD EPYC).", "Together these used 3.8 vCPU-hours."]}}